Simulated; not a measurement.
{"material": "amorphous Y₄₁Si₂₂Lu₂₁Hf₁₆ oxide", "nominal_atomic_percent": {"Hf": 5.95, "Lu": 7.81, "O": 62.83, "Si": 8.18, "Y": 15.24}, "how_its_cells_were_made": "The learned potential PET-MAD-S 1.6 cooled 6 melts of about 100 atoms (starting temperature 3600 to 4200 K) at 80 to 250 K/ps, with its pressure corrected to DFT's, to 45% of their starting temperature, and then to 300 K in a few ps. VASP, in r²SCAN+rVV10 without spin, then relaxed each glass's atoms and volume at 0 K. Springs kept the hot anions from pairing. So fast a quench leaves more disorder than a real glass has, and the composition may really crystallise or unmix.", "cell": "Number 4 of 6. One cell's values scatter about the glass's.", "atoms_in_the_cell": {"Hf": 6, "Lu": 8, "O": 64, "Si": 8, "Y": 16}, "structure": {"method": "A learned potential's quench, last relaxed in r²SCAN+rVV10 by our DFT code.", "cubic_cell_side_angstrom": 11.087, "positions_angstrom": {"Hf": [[4.18, 6.94, 0.71], [4.6, 0.46, 1.11], [10.15, 6.17, 8.13], [2.9, 5.56, 3.96], [1.53, 0.49, 0.21], [1.33, 10.94, 7.44]], "Lu": [[8.38, 6.45, 10.83], [9.02, 7.51, 2.86], [9.93, 9.16, 9.16], [7.35, 7.98, 7.09], [4.51, 5.47, 6.89], [2.36, 8.61, 2.56], [1.66, 3.57, 6.39], [7.57, 5.04, 5.21]], "O": [[8.07, 7.75, 9.14], [2.53, 6.32, 2.11], [9.2, 2.82, 1.45], [6.7, 1.74, 9.43], [9.45, 9.69, 3.19], [9.16, 4.86, 9.43], [0.8, 5.35, 9.29], [4.57, 8.11, 2.24], [7.8, 0.48, 5.87], [0.11, 5.39, 6.51], [4.92, 5.4, 4.53], [6.42, 4.64, 7.05], [2.35, 8.05, 0.32], [2.84, 10.64, 1.63], [2.73, 9.45, 7.47], [1.71, 2.27, 10.36], [8.74, 2.63, 6.93], [9.48, 1.68, 4.42], [3.11, 3.69, 3.21], [2.92, 5.48, 10.66], [7.17, 4.14, 2.88], [8.64, 6.2, 6.82], [8.03, 8.09, 1.04], [5.35, 4.08, 9.69], [0.1, 8.21, 1.96], [0.16, 3.1, 7.91], [10.85, 10.7, 0.94], [1.11, 2.18, 4.84], [4.75, 8.42, 10.57], [10.63, 7.15, 4.58], [2.57, 5.55, 5.94], [0.92, 10.42, 9.4], [2.95, 7.76, 4.46], [3.51, 0.19, 5.43], [6.38, 9.27, 5.29], [4.34, 2.27, 0.4], [3.02, 4.19, 8.27], [9.43, 2.05, 9.37], [3.96, 2.9, 5.73], [6.99, 2.86, 5.03], [6.11, 6.28, 10.91], [3.44, 0.1, 10.3], [0.58, 4.39, 1.01], [11.08, 7.88, 7.83], [10.31, 7.27, 10.27], [8.41, 10.55, 9.87], [4.59, 1.24, 2.93], [5.06, 0.96, 7.39], [0.94, 10.25, 3.31], [10.46, 0.64, 7.3], [2.87, 6.84, 8.37], [4.78, 4.8, 1.3], [6.09, 9.55, 8.29], [9.09, 5.53, 1.63], [8.84, 9.52, 7.2], [7.51, 6.9, 4.17], [0.89, 4.88, 4.09], [9.55, 4.58, 4.49], [2.55, 1.55, 7.43], [6.44, 10.99, 0.7], [7.29, 4.02, 0.28], [0.64, 9.85, 6.0], [1.33, 1.81, 1.84], [5.21, 7.4, 6.57]], "Si": [[5.78, 4.69, 0.03], [8.23, 1.94, 5.4], [8.23, 4.13, 1.7], [2.43, 5.47, 9.1], [3.87, 1.45, 6.39], [10.02, 2.09, 7.84], [10.82, 9.8, 2.31], [10.74, 5.59, 4.93]], "Y": [[10.9, 3.01, 3.21], [0.75, 6.54, 0.54], [7.38, 3.71, 8.66], [2.39, 0.92, 3.6], [9.69, 10.42, 5.36], [3.0, 9.02, 9.59], [1.59, 7.74, 6.34], [4.77, 9.7, 6.57], [5.25, 3.24, 3.65], [5.51, 7.66, 4.21], [10.93, 3.54, 10.25], [6.79, 9.09, 10.58], [8.06, 1.2, 11.07], [4.09, 2.15, 9.31], [2.67, 3.68, 1.1], [7.33, 0.15, 7.97]]}}, "density": {"method": "The volume that VASP's r²SCAN+rVV10 gave after the learned potential's quench.", "known_error": "It was 4% from the measured density (root mean square) in 45 oxide glasses and dense films.", "g_per_cm3": 6.27}, "thermal_conductivity": {"method": "Calculated by the harmonic theory of Allen and Feldman, in r²SCAN+rVV10 without spin, by our plane-wave PAW DFT code. That relaxed the cell's atoms again at its volume, to 0.003 eV/Å, and found its force constants by perturbation theory, at 500 eV and Γ. They were interpolated to 4×4×4 wavevectors, with the long-ranged forces of the Born charges. A mode's diffusivity sums its couplings to the others by the heat flux, and we gave that sum's delta function a Gaussian's standard deviation of 1.1 meV, which is four spacings of the lower half of the modes. The modes have Bose–Einstein statistics, and the structure is frozen at every temperature. Anharmonicity, the long free paths of sound waves, any electrons' heat and a film's interfaces are left out.", "known_error": "It usually reads low, and it failed its check on films. For about 55 bulk oxide glasses at room temperature, it gave a median 0.8 of the measured value, and 0.65 to 1.1 for eight in ten. About a quarter of those were measured as diffusivities, which we multiplied by our own heat capacities. For 19 oxide and nitride films the median was 0.8 too, but that range was 0.5 to 1.6, and it predicted the changes between one laboratory's films no better than assuming none. In–Zn and In–Ga–Zn oxides read 0.45 to 0.75, and no oxide of Hf or Zr could be checked. Other temperatures are nearly unchecked, and the cold values can be much lower still, as Si₃N₄'s was at 100 K.", "at_300_k_w_per_m_k": 0.711, "along_x_y_and_z_at_300_k_w_per_m_k": [0.706, 0.713, 0.715], "by_temperature_w_per_m_k": {"100 K": 0.382, "150 K": 0.512, "200 K": 0.603, "250 K": 0.667, "300 K": 0.711, "400 K": 0.766, "500 K": 0.796, "600 K": 0.814}}, "dielectric_response": {"method": "Perturbation theory in r²SCAN+rVV10 by our DFT code, on a shifted 2×2×2 mesh, with the ions' part from the harmonic modes at Γ. One soft mode can dominate that part in a cell.", "known_error": "These weren't themselves checked against measurements. In 356 oxide cells both constants were a median 2% above those of a method in VASP, whose static constant erred by about 25% against measured oxides. That one was 1.6 to 1.8 times too high for five of nine films with much La or Zr, and only 0.4 to 0.6 of the four highest measured constants, those of Nb₂O₅, SrTa₂O₆, LaLuO₃ and a bismuth borate.", "electronic_dielectric_constant": 3.63, "static_dielectric_constant": 15.3, "mean_born_charges_e": {"Hf": 4.46, "Lu": 3.61, "O": -2.2, "Si": 3.16, "Y": 3.75}}, "notes_on_the_results": {"remarks": ["1 of the 6 melts showed Bragg peaks at first, and ended amorphous only when cooled again, faster."]}, "run_times": ["r²SCAN+rVV10 relaxation, perturbation theory with a field and Allen–Feldman sums in our DFT code (102 atoms): 801 s on 16 vCPUs (AMD EPYC)."]}